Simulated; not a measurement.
{"property": "formation energy and charge levels of a defect in a 2D semiconductor or insulator", "host": "monolayer MoTe₂ (2H)", "formula": "MoTe2", "defect": "Nb on a site of Mo beside C on a site of Te", "symbol": "Nb_Mo–C_Te", "series": ["Atoms on a site of Mo, beside C on a site of Te, in monolayer MoTe₂, with what is put in changing", "Monolayers with Nb on the site of a cation beside C on the site of an anion, with the host changing"], "method": "Plane-wave PAW DFT in our DFT code, on a free-standing monolayer that repeats only in its plane, with no symmetry and no vibrations. r²SCAN+rVV10 made 70 rough relaxations in a cell of 36 sites at one k-point, from different sites, remade bonds, random moves and net spins, and from the lowest neutral shapes among 120 relaxations in a learned potential. The search had no starts from the learned potential PET-MAD. In 3,051 other cases its starts gave a neutral form over 0.1 eV (4% of a typical gap) below the other first starts' in 1.0%, and such a form of another defect in 2.4%. That test covered only neutral states. r²SCAN+rVV10 relaxed the lowest few at each charge in the main cell of 108 sites at Γ, and HSE06, which has no dispersion here, relaxed the lowest few of those, and each charge's shape at the next. r²SCAN+rVV10 also tried HSE06's lowest. rev-vdW-DF2 relaxed only r²SCAN+rVV10's lowest, or failing that HSE06's. Each of these three functionals has its own lattice, which is held. Forces were brought under 0.025 eV/Å. The charges from −2 to +2 were tried. The screened hybrid is a single point on HSE06's structure. It is r²SCAN with a share of exact exchange that follows the sheet's calculated screening, from 5% at short range to 100% at long range. Spin–orbit coupling is only in the values that name it, which are single points with any moment along the normal. Each listed charge's lowest state in the main cell was tested by our DFT code's search for lower electronic states. A charged cell is corrected to a lone defect by our own form of the dielectric-slab correction (after Komsa and others, Phys. Rev. X 4, 031044), with r²SCAN+rVV10's static polarisabilities and the far atoms' potentials.", "lab_check_and_known_error": "This kind missed its lab check for levels, sites and ionisation energies, and passed it for the type of doping. The levels were measured by tunnelling in Mo and W dichalcogenides on substrates, while these sheets are free, and are themselves uncertain by 0.1 to 0.35 eV. With spin–orbit shifts added, HSE06's one-electron levels missed 21 measured depths by 0.30 eV on average (14% of the gap, against a mark of 10%), mostly by being shallower, and ordered 87% of clearly different pairs rightly. Its charge transition levels missed 12 by 0.29 eV (15%), the screened hybrid's by 0.27 (14%), and both ordered only 55% rightly. HSE06 had the measured type of doping in 24 of 26 cases, and the site, shape or spin in 10 of 14, some of them measured on thicker crystals, and two hosts' ionisation energies missed by 3% on average. Before doubtful measurements were set aside those were 25 of 29, 10 of 15 and, for three hosts, 6%. No formation energy was checked against a measurement. In r²SCAN+rVV10, and mostly in Mo and W dichalcogenides, a cell about twice as large moved formation energies and levels by 0.02 eV on average (under 1% of the mean energy or gap), though a shallow carrier's can move by 0.2. In that functional VASP repeated 49 formation energies to 0.02 eV on average (0.7% of their mean size), and 99 levels to under 0.01 eV (0.3% of the gap). In 59 cases from across this kind, a search with three times the starts found an HSE06 state that was over 0.1 eV lower (4% of a typical gap) at 10 of 195 charges, by up to 0.85 eV, though at none in a Mo or W dichalcogenide.", "definitions": "A defect counts as named while its guests stay near their sites and no other atom leaves its own by most of a bond. Other defects of the same atoms, such as swaps, weren't searched in full. Charge transition levels are thermodynamic, between the lowest shapes and spins found at each charge, and include the weakly screened energy of charging a sheet in vacuum. Of the band gaps, only the screened hybrid's and G₀W₀'s have that energy too, so a level just beyond another method's edge (a negative depth) can be inside a free sheet's gap. The screened hybrid's depths can be a few tenths of an eV too large, as its gap is mostly wider than G₀W₀'s and lacks spin–orbit coupling. A substrate or a dielectric would narrow the gap, and make donors and acceptors shallower. A carrier spreads over the cell if its mean weight on the outer half of the atoms is over 60% of that on all. A charge that is only such a carrier isn't counted, and a method that doesn't hold a charge has no value for its levels. A defect that is positive at mid-gap acts as a donor, and one that is negative as an acceptor, while a neutral one may still be a deep trap. There two charges are given where a level lies within 0.1 eV, and a neutral defect's spread carrier counts as given up. The screening length is 2π times the in-plane polarisability. One-electron levels are Kohn–Sham eigenvalues above that method's valence band, aligned by the far atoms with no charge correction. They're among the ten bands on either side of the last filled one, less those that spread over the cell. Without spin or spin–orbit coupling each holds two electrons. HSE06's solid reservoirs have r²SCAN+rVV10's cells, which are scaled to its own minimum unless they hold layers, chains or molecules. In a limit that is rich in one of the host's elements, the monolayer sets the other's, and no further compound is considered. A method in which the monolayer is unstable against its elements has no such limits. Heights count from the bent sheet, and nearest atoms are in Å from the defect's middle, with z along the normal. Moments are Hirshfeld's. A small v is a vacancy.", "notes": ["At the charge +2, r²SCAN+rVV10 didn't hold a further hole at the defect.", "In HSE06 the charge +1 is stable over less than 0.15 eV, which is within the method's error."], "host_values": {"lattice_constants_Å": {"HSE06": [3.512], "r²SCAN+rVV10": [3.54], "rev-vdW-DF2": [3.538]}, "bonds_in_HSE06_Å": {"Mo–Te": [2.7]}, "band_gap_eV": {"HSE06": 1.57, "screened hybrid": 1.9, "r²SCAN+rVV10": 1.17, "rev-vdW-DF2": 1.11, "r²SCAN+rVV10 with spin–orbit coupling": 1.04, "G₀W₀ from r²SCAN, on HSE06's structure": 1.67}, "valence_band_from_the_vacuum_eV": {"HSE06": -5.22, "screened hybrid": -5.4, "r²SCAN+rVV10": -5.08, "rev-vdW-DF2": -5.08, "r²SCAN+rVV10 with spin–orbit coupling": -4.95}, "static_screening_length_in_r²SCAN+rVV10_Å": 67.6, "carriers_trapped_by_the_perfect_sheet": {"about": "In the same cells and methods, the sheet with no defect was searched for a pair of holes or of electrons that traps itself, from joined atoms and broken bonds, and in HSE06 for a single carrier, from a few distortions. A positive depth means that they are lower trapped than in the band, and a negative one that the state is metastable. No barrier to trapping was calculated, and none of this was checked against a measurement.", "states": [{"carriers": "an electron", "structure_in_HSE06": "No bond is made or broken. The largest moment is 0.78 μB, on Mo.", "transition": "(0/-1)", "below_the_conduction_band_eV": {"HSE06": -0.06, "screened hybrid": 0.02}}, {"carriers": "two electrons", "structure_in_HSE06": "No bond is made or broken. The largest moment is 0.80 μB, on Mo.", "transition": "(0/-2)", "below_the_conduction_band_eV": {"HSE06": -0.33, "screened hybrid": -0.24}}]}, "formation_energy_eV_per_formula_unit": {"HSE06": -1.0, "r²SCAN+rVV10": -0.66, "rev-vdW-DF2": -0.53}}, "formation_energy_when_neutral_eV": {"from bcc Nb, graphite, bcc Mo and solid Te (P3_121)": {"HSE06": 2.01, "r²SCAN+rVV10": 1.87, "rev-vdW-DF2": 1.88}, "on the two limits": "They are lower bounds, since a guest's own compounds with the host's elements may form first, which can raise them by several eV.", "Mo-rich, with Nb from bcc Nb and C from graphite": {"HSE06": 1.51, "r²SCAN+rVV10": 1.54, "rev-vdW-DF2": 1.61}, "Te-rich, with Nb from bcc Nb and C from graphite": {"HSE06": 1.01, "r²SCAN+rVV10": 1.21, "rev-vdW-DF2": 1.35}}, "energy_to_part_it_into_its_two_neutral_defects_eV": {"HSE06": 0.1, "r²SCAN+rVV10": 0.07, "rev-vdW-DF2": 0.03}, "charge_with_the_Fermi_level_at_mid_gap": {"HSE06": "-1", "screened hybrid": "-1", "r²SCAN+rVV10": "-1", "rev-vdW-DF2": "-1"}, "charges_stable_within_the_gap": {"HSE06": [1, 0, -1], "screened hybrid": [1, 0, -1]}, "charge_transition_levels": [{"transition": "(+1/0)", "from_the_vacuum_eV": {"HSE06": -5.15, "screened hybrid": -5.14, "r²SCAN+rVV10": -5.17, "rev-vdW-DF2": -5.17, "r²SCAN+rVV10 with spin–orbit coupling": -5.15}, "above_the_valence_band_eV": {"HSE06": 0.06, "screened hybrid": 0.26, "r²SCAN+rVV10": -0.1, "rev-vdW-DF2": -0.09, "r²SCAN+rVV10 with spin–orbit coupling": -0.2}, "below_the_conduction_band_eV": {"HSE06": 1.51, "screened hybrid": 1.64, "r²SCAN+rVV10": 1.27, "rev-vdW-DF2": 1.2, "r²SCAN+rVV10 with spin–orbit coupling": 1.24}}, {"transition": "(0/-1)", "from_the_vacuum_eV": {"HSE06": -4.57, "screened hybrid": -4.56, "r²SCAN+rVV10": -4.59, "rev-vdW-DF2": -4.66, "r²SCAN+rVV10 with spin–orbit coupling": -4.58}, "above_the_valence_band_eV": {"HSE06": 0.65, "screened hybrid": 0.84, "r²SCAN+rVV10": 0.48, "rev-vdW-DF2": 0.42, "r²SCAN+rVV10 with spin–orbit coupling": 0.37}, "below_the_conduction_band_eV": {"HSE06": 0.92, "screened hybrid": 1.06, "r²SCAN+rVV10": 0.69, "rev-vdW-DF2": 0.68, "r²SCAN+rVV10 with spin–orbit coupling": 0.67}}, {"transition": "(-1/-2)", "from_the_vacuum_eV": {"HSE06": -3.39, "screened hybrid": -3.42, "r²SCAN+rVV10": -3.45, "rev-vdW-DF2": -3.48, "r²SCAN+rVV10 with spin–orbit coupling": -3.44}, "above_the_valence_band_eV": {"HSE06": 1.82, "screened hybrid": 1.97, "r²SCAN+rVV10": 1.62, "rev-vdW-DF2": 1.6, "r²SCAN+rVV10 with spin–orbit coupling": 1.51}, "below_the_conduction_band_eV": {"HSE06": -0.25, "screened hybrid": -0.07, "r²SCAN+rVV10": -0.45, "rev-vdW-DF2": -0.49, "r²SCAN+rVV10 with spin–orbit coupling": -0.47}, "notes_on_the_results": {"caution": ["In HSE06 and the screened hybrid the perfect sheet's own level for trapped electrons is deeper than this one or within 0.2 eV of it, so in this step the defect holds them little better, if at all."]}}], "agreement_of_the_methods": "HSE06, r²SCAN+rVV10 and rev-vdW-DF2 agree on the sign of the formation energy from the elements, and span 0.14 eV, or 7% of the largest. HSE06, screened hybrid, r²SCAN+rVV10 and rev-vdW-DF2 agree on its charge at mid-gap. From the vacuum, the 4 functionals' (+1/0) levels span 0.03 eV, or 2% of HSE06's gap. From the vacuum, the 4 functionals' (0/-1) levels span 0.10 eV, or 6% of HSE06's gap. From the vacuum, the 4 functionals' (-1/-2) levels span 0.09 eV, or 6% of HSE06's gap.", "states": [{"charge": 1, "method": "HSE06", "net_spin_μB": 0, "structure": "One Nb lies 0.14 Å sideways from a site of Mo, with 1 C at 2.21 Å, 5 Te at 2.72 (×2) and 2.79 (×3) Å and 6 Mo at 3.30, 3.39, 3.52 (×2), 3.64 and 3.67 Å. One C lies 1.41 Å inwards and 0.23 Å sideways from a site of Te, with 2 Mo at 1.94 and 2.01 Å, 1 Nb at 2.21 Å and 1 Te at 2.37 Å. The two sites are 2.70 Å apart. The Nb and the C are 2.21 Å apart.", "Bader_charges_e": ["Nb +1.32", "C -1.15"], "one_electron_levels_in_the_gap_eV": {"HSE06": ["0.62: empty, 52% on Mo, 28% on Te, 13% on Nb, 7% on C", "1.32: empty, 74% on Mo, 21% on Te", "1.47: empty, 52% on Mo, 37% on Te, 8% on C"], "r²SCAN+rVV10 with spin–orbit coupling": ["0.20 (×2): empty", "0.85 (×2): empty", "0.98 (×2): empty"]}, "charge_correction_eV": 0.65, "nearest_atoms": ["Nb 0.10 -1.37 -0.10", "C -0.08 0.80 0.29", "Mo -1.79 1.61 -0.17", "Mo 1.76 1.48 -0.13", "Te 0.00 0.61 -2.07", "Te -1.75 -2.39 1.71", "Te 1.77 -2.41 1.78", "Te 1.78 -2.51 -1.91", "Te -1.79 -2.48 -1.83", "Mo 3.49 -1.40 -0.08", "Te 1.70 3.51 1.69", "Te -1.75 3.54 1.72", "Te -3.48 0.59 1.71", "Te 3.45 0.56 1.75", "Mo 1.75 -4.48 -0.02", "Mo -1.77 -4.49 -0.01", "Mo -3.57 -1.43 -0.06", "Mo -0.04 4.59 -0.07", "Te 1.78 3.61 -1.84", "Te -1.80 3.66 -1.91", "Te -3.60 0.55 -1.90"], "next_states_found": [{"higher_by_eV": {"HSE06": 0.18}, "net_spin_μB": 2, "structure": "One Nb lies 0.06 Å along the normal from a site of Mo, with 1 C at 2.13 Å, 5 Te at 2.76 (×4) and 2.82 Å and 6 Mo at 3.50 (×2) and 3.55 (×4) Å. One C lies 1.39 Å inwards and 0.10 Å sideways from a site of Te, with 2 Mo at 2.02 Å, 1 Nb at 2.13 Å and 1 Te at 2.39 Å. The two sites are 2.71 Å apart. The Nb and the C are 2.13 Å apart."}, {"higher_by_eV": {"HSE06": 0.22}, "net_spin_μB": 0, "structure": "One Nb lies 0.09 Å along the normal from a site of Mo, with 1 C at 2.04 Å, 5 Te at 2.75 (×3), 2.77 and 2.84 Å and 6 Mo at 3.49 (×3), 3.52 and 3.56 (×2) Å. One C lies 1.36 Å inwards and 0.06 Å sideways from a site of Te, with 1 Nb at 2.04 Å, 2 Mo at 2.05 and 2.07 Å and 1 Te at 2.42 Å. The two sites are 2.71 Å apart. The Nb and the C are 2.04 Å apart."}]}, {"charge": 0, "method": "HSE06", "net_spin_μB": 1, "structure": "One Nb lies 0.06 Å along the normal and 0.08 Å sideways from a site of Mo, with 1 C at 2.17 Å, 5 Te at 2.76 (×4) and 2.79 Å and 6 Mo at 3.41, 3.44, 3.51, 3.56 (×2) and 3.59 Å. One C lies 1.33 Å inwards and 0.15 Å sideways from a site of Te, with 2 Mo at 1.99 and 2.01 Å, 1 Nb at 2.17 Å and 1 Te at 2.46 Å. The two sites are 2.71 Å apart. The Nb and the C are 2.16 Å apart.", "largest_moments_μB": ["Nb 0.28", "Mo 0.20", "Mo 0.12", "Mo 0.12", "Mo 0.12", "C 0.06", "Mo 0.05"], "Bader_charges_e": ["Nb +1.34", "C -1.12"], "one_electron_levels_in_the_gap_eV": {"HSE06": ["0.04: up, filled, 58% on Mo, 26% on Te, 11% on Nb, 5% on C", "1.44: up, empty, 47% on Mo, 39% on Te, 12% on C", "0.66: down, empty, 54% on Mo, 25% on Te, 13% on Nb, 8% on C", "1.50: down, empty, 44% on Mo, 42% on Te, 12% on C"], "r²SCAN+rVV10 with spin–orbit coupling": ["0.23: empty", "0.96 (×2): empty"]}, "nearest_atoms": ["Nb 0.02 -1.35 -0.14", "C -0.01 0.75 0.37", "Mo -1.72 1.61 -0.16", "Mo 1.73 1.59 -0.16", "Te 0.00 0.64 -2.09", "Te -1.75 -2.38 1.72", "Te 1.76 -2.38 1.73", "Te 1.80 -2.49 -1.89", "Te -1.80 -2.48 -1.88", "Te 1.71 3.56 1.70", "Te -1.72 3.57 1.71", "Te -3.43 0.61 1.70", "Te 3.43 0.60 1.70", "Mo 3.53 -1.41 -0.08", "Mo -1.77 -4.46 -0.03", "Mo 1.77 -4.46 -0.03", "Mo -3.54 -1.42 -0.07", "Mo -0.01 4.65 -0.07", "Te 1.78 3.68 -1.87", "Te -1.78 3.69 -1.89"]}, {"charge": -1, "method": "HSE06", "net_spin_μB": 0, "structure": "One Nb lies 0.07 Å along the normal and 0.09 Å sideways from a site of Mo, with 1 C at 2.10 Å, 5 Te at 2.76 (×4) and 2.80 Å and 6 Mo at 3.39 (×2), 3.53 (×2) and 3.60 (×2) Å. One C lies 1.23 Å inwards and 0.06 Å sideways from a site of Te, with 2 Mo at 2.02 Å and 1 Nb at 2.10 Å. The two sites are 2.71 Å apart. The Nb and the C are 2.10 Å apart.", "Bader_charges_e": ["Nb +1.35", "C -1.10"], "one_electron_levels_in_the_gap_eV": {"HSE06": ["0.12 (×2): filled, 62% on Mo, 24% on Te, 9% on Nb", "1.41: empty, 41% on Mo, 41% on Te, 15% on C"], "r²SCAN+rVV10 with spin–orbit coupling": ["0.08 (×2): filled", "0.88 (×2): empty"]}, "charge_correction_eV": 0.64, "nearest_atoms": ["Nb 0.00 -1.32 -0.16", "C 0.00 0.69 0.46", "Mo 1.66 1.64 -0.18", "Mo -1.66 1.64 -0.18", "Te 0.00 0.68 -2.13", "Te 1.74 -2.36 1.73", "Te -1.74 -2.36 1.73", "Te 1.80 -2.47 -1.90", "Te -1.80 -2.47 -1.90", "Te 3.38 0.63 1.67", "Te -3.38 0.63 1.67", "Te -1.70 3.60 1.69", "Te 1.70 3.60 1.69", "Mo 1.77 -4.45 -0.04", "Mo -1.77 -4.45 -0.04", "Mo 3.53 -1.41 -0.07", "Mo -3.53 -1.41 -0.07", "Mo 0.00 4.70 -0.09"]}, {"charge": -2, "method": "HSE06", "net_spin_μB": 1, "structure": "One Nb lies 0.07 Å along the normal and 0.17 Å sideways from a site of Mo, with 1 C at 2.09 Å, 5 Te at 2.77 (×2), 2.79 (×2) and 2.82 Å and 6 Mo at 3.23 (×2), 3.53 (×2) and 3.68 (×2) Å. One C lies 1.02 Å inwards and 0.07 Å sideways from a site of Te, with 2 Mo at 1.98 Å and 1 Nb at 2.09 Å. The two sites are 2.71 Å apart. Of the host's atoms, these have drawn together: Mo–Mo from 3.51 to 3.14 Å. The Nb and the C are 2.09 Å apart.", "largest_moments_μB": ["C 0.24", "Mo 0.22", "Mo 0.20", "Mo -0.18", "Mo -0.18", "Mo 0.14", "Mo 0.14"], "Bader_charges_e": ["Nb +1.37", "C -1.13"], "one_electron_levels_in_the_gap_eV": {"HSE06": ["0.04: up, filled, 58% on Mo, 29% on Te, 9% on Nb", "0.14 (×2): up, filled, 66% on Mo, 24% on Te, 7% on Nb", "0.76: up, filled, 45% on Mo, 38% on Te, 14% on C", "0.11: down, filled, 54% on Mo, 29% on Te, 12% on Nb", "0.17 (×2): down, filled, 66% on Mo, 24% on Te, 7% on Nb", "1.38: down, empty, 46% on Mo, 39% on Te, 12% on C"], "r²SCAN+rVV10 with spin–orbit coupling": ["0.04: filled", "0.14 (×2): filled", "0.62: filled", "0.92: empty"]}, "charge_correction_eV": 2.63, "nearest_atoms": ["Nb 0.00 -0.96 -0.16", "C 0.00 0.96 0.67", "Mo 1.57 1.86 -0.15", "Mo -1.57 1.86 -0.16", "Te 1.72 -2.09 1.72", "Te -1.72 -2.09 1.72", "Te 1.79 -2.19 -1.88", "Te -1.79 -2.19 -1.88", "Te 0.00 0.95 -2.23", "Te -3.37 0.90 1.67", "Te 3.37 0.90 1.67", "Te -1.71 3.86 1.69", "Te 1.71 3.86 1.69", "Mo 1.76 -4.19 -0.04", "Mo -1.75 -4.19 -0.04", "Mo 3.53 -1.16 -0.07", "Mo -3.53 -1.16 -0.07", "Mo 0.00 4.97 -0.07"]}], "run_times": ["r²SCAN+rVV10 single point in our DFT code (36 atoms): 14 s on 4 vCPUs (AMD EPYC).", "r²SCAN+rVV10 rough relaxations of the search, up to eight in turn, in our DFT code, 16 runs (36 atoms): 76 to 2,217 s each on 4 vCPUs (AMD EPYC 9755).", "relaxations with a learned potential, and not DFT (36 atoms): 3 s on one shared H100.", "r²SCAN+rVV10 single point in our DFT code, 6 runs (108 atoms): 43 to 232 s each on 16 vCPUs (AMD EPYC, AMD EPYC 9755).", "r²SCAN+rVV10 relaxation in our DFT code, 8 runs (108 atoms): 148 to 1,146 s each on 16 vCPUs (AMD EPYC 9755).", "HSE06 single point in our DFT code (108 atoms): 14 s on one H100.", "HSE06 relaxation in our DFT code, 10 runs (108 atoms): 15 to 62 s each on one H100.", "HSE06 search for a lower electronic state in our DFT code, 4 runs (108 atoms): 54 to 95 s each on one H100.", "r²SCAN+rVV10 search for a lower electronic state in our DFT code, 4 runs (108 atoms): 623 to 950 s each on 16 vCPUs (AMD EPYC 9755).", "screened hybrid single point in our DFT code (108 atoms): 31 s on one H200.", "screened hybrid single point with a search for a lower electronic state in our DFT code, 4 runs (108 atoms): 56 to 172 s each on one H100.", "rev-vdW-DF2 single point in our DFT code (108 atoms): 26 s on 16 vCPUs (AMD EPYC).", "rev-vdW-DF2 relaxation with a search for a lower electronic state in our DFT code, 4 runs (108 atoms): 130 to 397 s each on 16 vCPUs (AMD EPYC 9755, Intel Xeon 6975P-C).", "r²SCAN+rVV10 spin–orbit single point in our DFT code (108 atoms): 15 s on one H200.", "r²SCAN+rVV10 spin–orbit single point with a search for a lower electronic state in our DFT code, 4 runs (108 atoms): 34 to 63 s each on one H100."]}